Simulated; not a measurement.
{"formula": "Fe3CrSn2(PO4)6", "space_group": "R3", "property": "refractive index and optical absorption", "method": {"name": "r²SCAN+U by independent particles, moved to HSE06's gap, without excitons, local fields, phonons or spin–orbit coupling", "program": "dft", "known_error": "We have no test on magnets, and in our tests on 54 other crystals with direct gaps over 1.2 eV, it missed the refractive index measured below the gap by 3% on average."}, "notes": ["In a magnet one shift for all transitions is crude, and those within an ion's own shell, which colour many such crystals, are missing.", "The onsets share the error of HSE06's gap. In our tests on 44 magnetic insulators of 3d metals, HSE06 missed the measured gap, mostly an edge of absorption, by 0.7 eV on average, and was usually too wide.", "Coordinates of k are in the reciprocal axes of the conventional cell.", "The remaining notes are on the crystal's structure and ground state.", "In our tests on oxides, the gap in r²SCAN with a U missed measured ones by 0.5 eV on average, and was about as often too wide as too narrow.", "r²SCAN+U can choose the wrong magnetic order, or give one to a crystal that really has none."], "caution": "Some of these results are doubtful; see the notes after them.", "structure": {"cell": {"a": 8.603, "c": 21.313}, "sites": [["Fe", "3a", 0, 0, 0], ["Fe", "3a", 0, 0, 0.2033], ["Fe", "3a", 0, 0, 0.5064], ["Cr", "3a", 0, 0, 0.712], ["Sn", "3a", 0, 0, 0.3549], ["Sn", "3a", 0, 0, 0.8558], ["P", "9b", 0.0382, 0.6613, 0.7669], ["P", "9b", 0.0469, 0.3737, 0.2761], ["O", "9b", -0.0103, 0.1922, 0.5482], ["O", "9b", 0.0025, 0.8067, 0.0422], ["O", "9b", 0.0002, 0.8166, 0.7699], ["O", "9b", 0.0382, 0.1847, 0.2819], ["O", "9b", 0.1325, 0.6615, 0.8278], ["O", "9b", 0.1422, 0.4742, 0.3341], ["O", "9b", 0.1485, 0.4799, 0.6056], ["O", "9b", 0.1857, 0.7025, 0.095]], "relaxed_in": "r²SCAN+U (U = 2.5 eV on Fe and 1 eV on Cr)", "starting_structure": "a calculated one from the Materials Project"}, "values": {"refractive_index_at_long_wavelengths": 1.87, "electronic_permittivity": 3.48, "refractive_index_at_589_nm": 1.95, "refractive_index_at_589_nm_by_polarisation": {"across c": 1.93, "along c": 2.0}, "birefringence_at_long_wavelengths": 0.06, "birefringence_at_589_nm": 0.072, "abbe_number": null, "onset_of_direct_absorption_at_1_per_μm_eV": 2.41, "onset_above_band_gap_eV": 0.74, "onset_of_direct_absorption_at_10_per_μm_eV": 3.65, "direct_absorption_at_589_nm_per_μm": 0.012, "efficiency_of_an_ideal_solar_cell_0.5_μm_thick_by_direct_absorption_percent": 14.1}, "ground_state": {"method": "r²SCAN+U", "program": "dft", "energy_above_hull_meV_per_atom": 88, "magnetic_order": "ferrimagnetic"}, "notes_on_the_results": {"notes": ["Every transition is moved up by 0.79 eV, which makes the least direct gap 1.71 eV, as in HSE06. The band gap in HSE06 is 1.66 eV, and without phonons nothing is absorbed between the two.", "The transition across r²SCAN+U's least direct gap, at a point near k = (0.17, 0.25, 1.47), is forbidden or nearly so: its Kane energy 2|p|²/m is under 0.01 eV. No transition at that point up to 3.0 eV higher has a mean Kane energy of 1 eV.", "Direct absorption that is under 1 per μm, but can still matter in a thick piece, begins at the least direct gap of 1.71 eV.", "The polarisations' onsets lie close together: their spread, from where one reaches 1 per μm to where all do, is 0.01 eV.", "Up to 9 eV, the mean ε₂, smoothed by 0.1 eV, has 5 peaks, of which the lowest in energy and the most prominent are 0.60 at 2.6 eV, 2.1 at 4.5 eV, 3.0 at 5.6 eV and 2.5 at 7.5 eV.", "Light of 589 nm lies above the direct gap, so the index there is the real part of a complex one, which we haven't tested and which can change fast with the wavelength. The mean index rises by 0.0819 from 656 to 486 nm, for an Abbe number of 11.6, which doesn't count, since the crystal absorbs at or near those wavelengths.", "Sunlight (AM1.5G) offers 23.6 mA/cm² above the band gap of 1.66 eV, of which a film 500 nm thick on a mirror, with no reflection at its front, absorbs 11.4. With only the radiative loss of a perfect absorber with that gap, a film's efficiency would be 14.1%."]}, "run_times": {"this_property": ["HSE06 single point with band energies (36 atoms, 16 k-points, bands at 4 k-points, spin-polarised): 2.9 min on 16 vCPUs (Intel Xeon).", "r²SCAN+U single point with independent-particle optics (36 atoms, 128 k-points, 254 bands, k·p interpolation between the k-points, spin-polarised): 2.9 min on 16 vCPUs (AMD EPYC).", "r²SCAN+U single point with independent-particle optics (36 atoms, 128 k-points, 1 k-point for the optics, 66 empty bands, spin-polarised): 3.0 min on 16 vCPUs (AMD EPYC).", "Together these used 2.3 vCPU-hours."]}}